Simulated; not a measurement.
{"film": "amorphous Si₃N₄", "guest": "Na", "charge": "+1", "method": "Plane-wave PAW DFT in our DFT code, at Γ, in fixed periodic cells with one added atom of the guest. Many starts were proposed by a learned potential, and r²SCAN found every structure here, with a cutoff of 330 eV, coarse grids and a held total spin. Energies are single points at those structures, with a free spin and the program's search for lower electronic states, in r²SCAN, r²SCAN+rVV10 and PBEsol at 570 eV, and in HSE06 and DD-PBE0 at 510 eV. (The cutoffs are smooth, and the program's warnings quote their upper ends, 10% higher.) Another method may prefer another site, spin or path than r²SCAN's. DD-PBE0 is PBE0 with 1/ε∞ of exact exchange, here 0.24. A full shell with a wide gap was tested for a magnetic state only in r²SCAN. There is no spin–orbit coupling, and no thermal or zero-point term. A cell's highest filled and lowest empty Kohn–Sham levels are given where they lie at the guest, shifted for its images, which can put them outside the gap.", "cells": "The film is modelled by 6 periodic cells, with no surface, which were chosen from 32 for a low energy, a wide gap and few dangling bonds. First learned NEP potentials quenched them from the melt at a median rate of about 20 K/ps and a chosen density, with springs against gas molecules, and the learned PET-MAD-S 1.6 annealed those. r²SCAN, in an earlier build of our DFT code, then aged each by keeping whichever of over 100 local disturbances lowered it, and r²SCAN+rVV10 relaxed it to zero stress. This record uses 4 of them.", "check_against_measurements": "This film and charge haven't been checked. In the method's main check, which it missed, singly charged ions' barriers in SiO₂ and As₂Se₃ were about a quarter too low. Six looser comparisons were from 56% too low to 31% too high, and four disputed or doubtful measurements were missed by factors of 2 to 9.", "known_errors": "Cells' barriers scatter by a median 21% of their mean. A missed chain leaves a barrier too high, and a missed site too low. Searched twice as hard from another seed, 11 barriers under 2.8 eV moved by a mean of 7% (37% at worst). Higher ones are usually too high: 11 moved by a mean of 12% (39% at worst), mostly downwards. The RPA, at r²SCAN's structures, differed from 113 full shells' barriers by a mean of 4%, and VASP's r²SCAN from 14 barriers by 1%. In cells four times as large, 9 barriers at charge +1 moved by a mean of 1.4%, and 3 other saddles weren't found again. Real films have rarer and deeper traps, and other defects, than a few small cells do.", "film_alone": {"atoms_in_a_cell": {"N": 64, "Si": 48}, "density_g_per_cm3": 3.08, "r²SCAN_permittivity_at_Γ_as_a_median_of_three_cells": {"static": 8.44, "optical": 4.11}, "gap_at_Γ_eV": {"r²SCAN": 3.44, "r²SCAN+rVV10": 3.4, "PBEsol": 2.91, "HSE06": 4.31, "DD-PBE0": 4.98}, "flaws_summed_over_these_cells": {"N with 4 bonds": 14, "N with 2 bonds": 8, "Si with 5 bonds": 6}}, "definitions": "A cell's barrier is the highest top on the lowest chain of hops found that takes the guest from its lowest site to a site at least 10 Å away, and counts from the lowest site. The search, in r²SCAN, pulled the guest from the low sites in many directions, ran elastic bands between some of them, converged the saddles that mattered, and relaxed to both sides of each. The other methods were run only at the first site and r²SCAN's one or two highest tops, so they can miss their own highest. It's that atom's own barrier, with no field and no other defect. The charge is the whole cell's, and the barrier has no correction for its images. The film's strain energy is that of its atoms as they stand, with the guest taken away, over the untouched film. Its lasting change compares the last site with the first, each emptied and relaxed. Two of the film's atoms count as bonded up to 0.33 Å over their covalent radii's sum, unless both are Si, Ge, B or P and they share two or more N, O or C neighbours. A bond is listed as broken or made only if their distance also changes by over 0.5 Å, and a metal's contacts with metals, Si or Ge aren't listed.", "this_charge's_mean_energy_over_the_stablest_at_mid-gap_eV": {"r²SCAN": 0.0, "HSE06": 0.0}, "mean_barrier_eV": {"r²SCAN": 3.36, "r²SCAN+rVV10": 3.38, "PBEsol": 3.16, "HSE06": 3.27, "DD-PBE0": 3.27}, "methods_spread_percent_of_r²SCAN's": 7, "methods_agree_on_the_cells'_order": true, "rates": {"about": "log₁₀ of the rate a second of such a move, from each method's mean barrier, with an assumed prefactor of 10¹³ a second, no field, and the film and the charge unchanged. An error of 0.2 eV is 1.5 powers of ten at 400 °C.", "100 °C": {"r²SCAN": -32.4, "r²SCAN+rVV10": -32.7, "PBEsol": -29.7, "HSE06": -31.2, "DD-PBE0": -31.2, "r²SCAN's_slowest_and_fastest_cells": [-40.3, -23.4]}, "400 °C": {"r²SCAN": -12.2, "r²SCAN+rVV10": -12.3, "PBEsol": -10.7, "HSE06": -11.5, "DD-PBE0": -11.5, "r²SCAN's_slowest_and_fastest_cells": [-16.5, -7.2]}}, "by_cell": {"cell 1": {"search": "4 paths that a learned potential proposed, 368 pulls (29 of them drawing together atoms of the film that had lost a bond) and 16 bands met 49 sites and 26 converged saddles, in 10,268 force calls, of which the last 7,177 gained little or nothing.", "barrier_eV": {"r²SCAN": 3.21, "r²SCAN+rVV10": 3.22, "PBEsol": 2.88, "HSE06": 3.11, "DD-PBE0": 3.12, "RPA on r²SCAN's orbitals, at Γ only, with a screening cutoff of 400 eV": 3.18}, "r²SCAN": {"lowest_site": {"film's_bonds_changed": {"broken": {"Si–N": 2}, "made": {"Si–N": 2}}, "neighbours_Å": "N 2.48, N 2.53, N 2.60, N 2.86, N 2.94, N 2.96", "guest's_Bader_charge_e": 0.89, "cell's_moment_μB": 0, "film's_strain_energy_eV": 0.56, "atoms_within_3.6_Å_of_the_guest_xyz": "N 1.76 1.49 -0.93; N -1.30 1.85 -1.14; N 0.60 2.00 1.55; N 2.31 -1.55 0.66; N -1.47 -2.39 -0.89; N -0.09 0.46 -2.92; N 0.94 -0.41 2.85; N -0.07 -2.60 1.65; Si 1.41 2.78 0.21; Si 1.47 1.05 -2.60; Si -2.78 1.02 -1.22; Si 1.42 -1.91 2.15; Si 1.67 1.14 2.68; Si -0.34 -3.35 0.13; N -3.38 -0.40 -0.45; Si -0.95 2.38 2.42; Si -2.92 -2.01 0.03"}, "highest_top": {"distance_from_the_lowest_site_Å": 10.3, "film's_bonds_changed_since_then": {"broken": {"Si–N": 2}, "made": {"Si–N": 2}}, "neighbours_Å": "N 2.06, Si 2.22, N 2.25, N 2.27, N 2.38, N 2.39, Si 2.43, N 2.50", "guest's_Bader_charge_e": 0.83, "cell's_moment_μB": 0, "film's_strain_energy_eV": 1.26, "atoms_within_3.6_Å_of_the_guest_xyz": "N -1.06 1.66 0.60; Si 1.73 -1.40 0.08; N 0.39 -2.00 0.95; N -0.49 1.04 -1.96; N 1.10 -1.36 -1.62; N 0.05 0.14 2.38; Si -1.83 1.29 -0.93; N 2.31 -0.04 0.95; Si -1.43 0.91 2.12; Si 0.02 -0.45 -2.73; Si -0.54 -1.45 2.34; N -2.67 -0.19 -0.82; Si 1.68 0.34 2.64; N -2.12 -0.68 2.40; Si 0.25 2.59 -2.20; Si -0.48 3.29 0.79"}, "hops": [{"top_eV": 0.75, "neighbours_at_the_top_Å": "N 2.43, N 2.61, N 2.65, N 2.67, N 2.92, N 2.92", "next_site_eV": 0.08, "neighbours_there_Å": "N 2.42, N 2.64, N 2.66, N 2.78, N 2.80, N 2.83", "guest_moves_Å": 0.4, "film's_largest_move_Å": 1.3}, {"top_eV": 1.96, "neighbours_at_the_top_Å": "N 2.18, N 2.22, N 2.25, N 2.41, Si 2.55, N 2.61, N 2.64", "next_site_eV": 0.47, "neighbours_there_Å": "N 2.19, N 2.24, N 2.27, N 2.46, N 2.84, N 2.91", "guest_moves_Å": 8.0, "film's_largest_move_Å": 0.1, "lesser_sites_passed": 3}, {"top_eV": 2.18, "neighbours_at_the_top_Å": "N 2.08, N 2.18, N 2.30, N 2.34, Si 2.45, Si 2.65", "next_site_eV": 1.49, "neighbours_there_Å": "N 2.23, N 2.24, N 2.27, N 2.47, N 2.50, Si 2.56, N 2.59", "guest_moves_Å": 5.9, "film's_largest_move_Å": 0.1, "lesser_sites_passed": 1}, {"top_eV": 3.21, "neighbours_at_the_top_Å": "N 2.06, Si 2.22, N 2.25, N 2.27, N 2.38, N 2.39, Si 2.43, N 2.50", "next_site_eV": 0.68, "neighbours_there_Å": "N 2.23, N 2.36, N 2.46, N 2.54, Si 2.70, N 2.74, N 2.92, N 2.94", "guest_moves_Å": 4.7, "film's_largest_move_Å": 0.1}], "film's_bonds_changed_at_the_end": {"broken": {"Si–N": 2}, "made": {"Si–N": 2}}, "lasting_change_in_the_film_eV": -0.3}}, "cell 2": {"search": "8 paths that a learned potential proposed, 441 pulls and 33 bands met 51 sites and 32 converged saddles, in 11,655 force calls, of which the last 3,638 gained little or nothing.", "barrier_eV": {"r²SCAN": 2.69, "r²SCAN+rVV10": 2.74, "PBEsol": 2.76, "HSE06": 2.63, "DD-PBE0": 2.64}, "r²SCAN": {"lowest_site": {"film's_bonds_changed": "none", "neighbours_Å": "N 2.28, N 2.42, N 2.50, N 2.62, N 2.67, Si 2.82, N 2.90", "guest's_Bader_charge_e": 0.86, "cell's_moment_μB": 0, "film's_strain_energy_eV": 0.33, "atoms_within_3.6_Å_of_the_guest_xyz": "N -1.70 0.35 1.49; N 0.24 1.23 -2.07; N -1.09 -1.54 -1.64; N 2.46 0.14 -0.90; N 1.39 2.27 0.28; Si 2.58 1.02 0.51; Si 0.50 -2.18 -1.82; Si 1.64 0.33 -2.35; N 1.78 -2.20 -0.63; Si -1.53 -1.23 2.23; Si 0.61 2.73 -1.22; N 2.38 0.05 2.00; N 0.04 -1.19 2.89; Si -3.08 0.42 0.43; N -1.65 -2.49 1.03; N 0.39 1.71 2.71; Si -2.30 -2.29 -0.59; Si 1.06 0.20 3.13; Si -1.35 1.75 2.57; N -0.97 3.23 -0.77; N 1.17 -1.19 -3.08; N -3.12 1.47 -0.86"}, "highest_top": {"distance_from_the_lowest_site_Å": 5.9, "film's_bonds_changed_since_then": {"broken": {"Si–N": 1}}, "neighbours_Å": "N 2.10, N 2.15, N 2.18, N 2.25, N 2.44", "guest's_Bader_charge_e": 0.82, "cell's_moment_μB": 0, "film's_strain_energy_eV": 2.51, "atoms_within_3.6_Å_of_the_guest_xyz": "N 1.59 1.30 0.41; N -1.77 -0.77 -0.96; N 0.38 -2.07 0.55; N -1.54 0.40 1.59; N -0.78 1.86 -1.36; Si 0.95 2.18 -1.04; Si -2.50 -0.66 0.65; Si -1.84 0.66 -1.94; Si 0.65 -1.69 2.18; Si -0.87 -1.59 -2.23; Si 3.03 0.50 -0.34; Si 1.93 -2.47 -0.05; Si 1.36 2.05 2.00; N 2.14 1.31 -1.98; Si -1.68 2.08 1.88; N -0.96 -0.16 -3.14; N 2.93 -1.31 -0.83; N 1.77 -0.75 2.89; Si -1.05 -3.18 1.10; N -0.14 2.94 2.06"}, "hops": [{"top_eV": 2.62, "neighbours_at_the_top_Å": "N 2.01, N 2.11, N 2.37, N 2.49, N 2.86, N 2.94", "next_site_eV": 1.64, "neighbours_there_Å": "N 2.13, N 2.20, N 2.37, N 2.37, N 2.62, Si 2.65", "guest_moves_Å": 4.6, "film's_largest_move_Å": 1.8, "lesser_sites_passed": 1}, {"top_eV": 2.23, "neighbours_at_the_top_Å": "N 2.17, N 2.23, N 2.30, N 2.47, N 2.48, Si 2.61, N 2.77", "next_site_eV": 0.61, "neighbours_there_Å": "N 2.19, N 2.24, N 2.29, N 2.35, N 2.40, Si 2.53, Si 2.53, N 2.58", "guest_moves_Å": 2.0, "film's_largest_move_Å": 1.7}, {"top_eV": 2.68, "neighbours_at_the_top_Å": "N 2.03, N 2.24, Si 2.45, N 2.47, N 2.56, N 2.60, Si 2.66, N 2.73", "next_site_eV": 2.23, "neighbours_there_Å": "N 2.09, N 2.16, N 2.17, N 2.21, N 2.63", "guest_moves_Å": 3.9, "film's_largest_move_Å": 1.5, "lesser_sites_passed": 2}, {"top_eV": 2.69, "neighbours_at_the_top_Å": "N 2.10, N 2.15, N 2.18, N 2.25, N 2.44", "next_site_eV": 0.55, "neighbours_there_Å": "N 2.15, N 2.17, N 2.20, N 2.43, N 2.81, N 2.93", "guest_moves_Å": 3.5, "film's_largest_move_Å": 1.5, "lesser_sites_passed": 1}, {"top_eV": 1.98, "neighbours_at_the_top_Å": "N 2.11, N 2.12, Si 2.43, N 2.43, Si 2.45, N 2.49, N 2.49", "next_site_eV": 0.74, "neighbours_there_Å": "N 2.28, N 2.39, N 2.42, N 2.42, N 2.51, Si 2.55, N 2.76, N 2.82", "guest_moves_Å": 4.3, "film's_largest_move_Å": 0.2}, {"top_eV": 2.12, "neighbours_at_the_top_Å": "N 2.15, N 2.16, N 2.24, Si 2.49, Si 2.50, Si 2.58, N 2.59, N 2.73", "next_site_eV": 1.29, "neighbours_there_Å": "N 2.10, N 2.20, N 2.27, N 2.55, N 2.87", "guest_moves_Å": 3.6, "film's_largest_move_Å": 0.1}], "film's_bonds_changed_at_the_end": "none", "lasting_change_in_the_film_eV": 0.0}}, "cell 3": {"search": "4 paths that a learned potential proposed, 337 pulls and 25 bands met 58 sites and 35 converged saddles, in 12,191 force calls, of which the last 4,659 gained little or nothing.", "barrier_eV": {"r²SCAN": 3.95, "r²SCAN+rVV10": 3.99, "PBEsol": 3.71, "HSE06": 3.77, "DD-PBE0": 3.78}, "r²SCAN": {"lowest_site": {"film's_bonds_changed": "none", "neighbours_Å": "N 2.33, N 2.39, N 2.52, N 2.61, Si 3.33", "guest's_Bader_charge_e": 0.87, "cell's_moment_μB": 0, "highest_filled_level": {"over_the_film's_valence_edge_eV": -0.63, "share_on_the_guest": 0.01}, "film's_strain_energy_eV": 0.32, "atoms_within_3.6_Å_of_the_guest_xyz": "N 1.37 -1.48 1.17; N -0.70 -0.38 -2.26; N -0.85 -0.21 2.37; N -2.28 -1.25 -0.22; Si 0.10 -1.68 2.19; Si 0.47 0.78 -2.78; N 1.79 1.40 -2.02; Si 0.07 1.27 2.90; N 0.74 3.22 0.09; N 1.71 1.66 2.32; Si 2.14 2.43 0.80; Si -0.21 -2.05 -2.63; Si -1.82 -2.79 -0.30; N 3.12 1.18 0.08; N 1.39 -2.22 -2.17; Si -3.42 -0.10 -0.38; N -3.16 0.90 1.04; N -0.73 -3.15 1.27; N -0.95 2.52 2.34; Si -2.64 0.00 2.42"}, "highest_top": {"distance_from_the_lowest_site_Å": 3.5, "film's_bonds_changed_since_then": {"broken": {"Si–N": 2}, "made": {"Si–N": 3}}, "neighbours_Å": "N 1.97, N 2.13, N 2.24, Si 2.45, N 2.66, N 2.85", "guest's_Bader_charge_e": 0.84, "cell's_moment_μB": 0, "film's_strain_energy_eV": 2.43, "atoms_within_3.6_Å_of_the_guest_xyz": "N 1.83 0.39 -0.61; N -2.01 0.53 -0.46; N -1.06 -0.57 1.88; Si -2.18 -0.97 0.56; N 1.61 -1.67 1.31; Si 0.50 -1.09 2.47; Si 2.69 -0.57 0.44; Si 1.53 0.71 -2.24; N 1.13 2.47 0.87; Si -1.57 1.52 -1.84; N -0.09 1.32 -2.70; N -2.02 -2.36 -0.41; Si 2.55 1.97 -0.15; N 1.14 0.30 3.11; Si 1.12 1.90 2.51; Si -1.52 0.80 2.91; Si -3.31 1.12 0.61"}, "hops": [{"top_eV": 1.92, "neighbours_at_the_top_Å": "N 2.21, N 2.64, N 2.67, N 2.72, Si 2.80, N 2.81, N 2.91", "next_site_eV": 1.28, "neighbours_there_Å": "N 2.23, N 2.65, N 2.67, N 2.70, N 2.89, Si 2.89, N 2.96", "guest_moves_Å": 0.7, "film's_largest_move_Å": 1.3}, {"top_eV": 3.95, "neighbours_at_the_top_Å": "N 1.97, N 2.13, N 2.24, Si 2.45, N 2.66, N 2.85", "next_site_eV": 2.74, "neighbours_there_Å": "N 2.09, N 2.12, N 2.25, N 2.49, N 2.70, N 2.73, N 2.79", "guest_moves_Å": 4.4, "film's_largest_move_Å": 0.2}, {"top_eV": 3.63, "neighbours_at_the_top_Å": "N 2.07, N 2.14, N 2.48, N 2.49, N 2.59, N 2.74, N 2.76, Si 2.85", "next_site_eV": 2.17, "neighbours_there_Å": "N 2.11, N 2.18, N 2.27, N 2.49, N 2.57, Si 2.59, N 2.71", "guest_moves_Å": 0.8, "film's_largest_move_Å": 1.3, "lesser_sites_passed": 1}, {"top_eV": 3.59, "neighbours_at_the_top_Å": "N 2.12, N 2.18, N 2.29, N 2.48, N 2.54, Si 2.57, N 2.67", "next_site_eV": 2.41, "neighbours_there_Å": "N 2.12, N 2.18, N 2.30, N 2.48, N 2.52, Si 2.57, N 2.66, N 2.95", "guest_moves_Å": 0.0, "film's_largest_move_Å": 1.5}, {"top_eV": 3.62, "neighbours_at_the_top_Å": "N 2.04, N 2.15, N 2.25, Si 2.31, N 2.33, N 2.42, N 2.56", "next_site_eV": 1.44, "neighbours_there_Å": "N 2.30, N 2.33, N 2.33, N 2.37, N 2.46, Si 2.53, Si 2.63, N 2.74, N 2.77", "guest_moves_Å": 4.7, "film's_largest_move_Å": 0.2}, {"top_eV": 1.77, "neighbours_at_the_top_Å": "N 2.23, N 2.23, N 2.33, Si 2.45, N 2.62, N 2.65", "next_site_eV": 1.51, "neighbours_there_Å": "N 2.23, N 2.27, N 2.42, N 2.61, N 2.65, N 2.79, N 2.92, N 2.92", "guest_moves_Å": 3.2, "film's_largest_move_Å": 0.1, "lesser_sites_passed": 1}], "film's_bonds_changed_at_the_end": {"broken": {"Si–N": 1}, "made": {"Si–N": 1}}, "lasting_change_in_the_film_eV": 0.24}}, "cell 4": {"search": "3 paths that a learned potential proposed, 509 pulls (37 of them drawing together atoms of the film that had lost a bond) and 17 bands met 66 sites and 21 converged saddles, in 15,021 force calls, of which the last 7,131 gained little or nothing.", "barrier_eV": {"r²SCAN": 3.57, "r²SCAN+rVV10": 3.56, "PBEsol": 3.28, "HSE06": 3.56, "DD-PBE0": 3.56}, "r²SCAN": {"lowest_site": {"film's_bonds_changed": {"broken": {"Si–N": 1}, "made": {"Si–N": 1}}, "neighbours_Å": "N 2.19, N 2.36, N 2.52, N 2.60, N 2.66", "guest's_Bader_charge_e": 0.87, "cell's_moment_μB": 0, "film's_strain_energy_eV": 0.44, "atoms_within_3.6_Å_of_the_guest_xyz": "N 0.30 -1.15 1.84; N 0.50 1.28 -1.92; N 2.09 1.38 0.26; N -1.12 1.78 1.52; N 1.42 -2.19 -0.49; Si 0.72 -2.53 1.06; Si 1.31 2.47 -0.85; Si -2.46 1.90 0.43; Si 1.51 0.13 -2.81; N -1.90 2.40 -1.07; Si -1.00 1.97 -2.51; Si 1.19 -0.58 3.11; N -3.34 0.42 0.35; Si 0.69 -2.70 -1.97; Si -1.41 0.91 3.02; N 0.89 -1.48 -3.13; Si 2.49 1.82 1.83"}, "highest_top": {"distance_from_the_lowest_site_Å": 6.2, "film's_bonds_changed_since_then": {"broken": {"Si–N": 2}, "made": {"Si–N": 2}}, "neighbours_Å": "N 2.11, N 2.18, N 2.28, Si 2.37, N 2.38, N 2.44, Si 2.47, N 2.67", "guest's_Bader_charge_e": 0.83, "cell's_moment_μB": 0, "film's_strain_energy_eV": 1.53, "atoms_within_3.6_Å_of_the_guest_xyz": "N -1.70 -0.58 1.11; N -1.54 0.65 -1.40; N 0.47 2.11 -0.70; Si 1.70 1.01 -1.30; N 2.37 0.14 0.11; N 0.86 -2.00 1.10; Si 1.79 -0.41 1.65; Si -1.02 -2.17 0.79; Si -2.58 -0.09 -0.25; N 0.95 -0.04 -2.50; N 1.06 0.94 2.42; N -1.22 -2.46 -0.80; Si -0.73 0.25 -2.84; Si -1.04 2.24 -1.63; Si 1.90 -3.04 -0.12"}, "hops": [{"top_eV": 0.83, "neighbours_at_the_top_Å": "N 2.12, N 2.18, N 2.23, N 2.53, N 2.81, N 2.92", "next_site_eV": 0.54, "neighbours_there_Å": "N 2.32, N 2.42, N 2.44, N 2.73, N 2.83, N 2.86", "guest_moves_Å": 3.1, "film's_largest_move_Å": 0.2}, {"top_eV": 0.92, "neighbours_at_the_top_Å": "N 2.42, N 2.59, N 2.69, N 2.83, N 2.86, Si 3.02, Si 3.11", "next_site_eV": 0.53, "neighbours_there_Å": "N 2.42, N 2.55, N 2.63, N 2.85, N 2.87, Si 3.04, Si 3.14", "guest_moves_Å": 1.3, "film's_largest_move_Å": 1.0}, {"top_eV": 1.58, "neighbours_at_the_top_Å": "N 2.40, N 2.71, N 2.75, N 2.80, N 2.88, Si 3.10", "next_site_eV": 0.85, "neighbours_there_Å": "N 2.42, N 2.44, N 2.67, N 2.88, Si 3.06, Si 3.07", "guest_moves_Å": 0.7, "film's_largest_move_Å": 1.2}, {"top_eV": 3.57, "neighbours_at_the_top_Å": "N 2.11, N 2.18, N 2.28, Si 2.37, N 2.38, N 2.44, Si 2.47, N 2.67", "next_site_eV": 1.08, "neighbours_there_Å": "N 2.15, N 2.21, N 2.22, N 2.30, N 2.60, N 2.65", "guest_moves_Å": 5.9, "film's_largest_move_Å": 0.5}, {"top_eV": 1.85, "neighbours_at_the_top_Å": "N 2.09, N 2.18, N 2.44, Si 2.48, N 2.64, N 2.87", "next_site_eV": 1.08, "neighbours_there_Å": "N 2.24, N 2.30, N 2.39, N 2.58, N 2.60, N 2.63, Si 2.84", "guest_moves_Å": 3.0, "film's_largest_move_Å": 0.2}], "film's_bonds_changed_at_the_end": {"broken": {"Si–N": 2}, "made": {"Si–N": 2}}, "lasting_change_in_the_film_eV": 0.44}}}, "doubts": ["Some of these results are doubtful; see the notes after them."], "notes_on_the_results": {"doubts": ["At the lowest site in cell 1, the guest binds to or undoes a flaw of the cell's own (N with 2 bonds, N with 4 bonds), which may hold some of the charge, and may be rarer in a real film.", "In cell 2 the guest leaves the film damaged, so a lower way probably exists, which may be a collective one.", "At the lowest site in cell 3, the guest binds to or undoes a flaw of the cell's own (N with 2 bonds), which may hold some of the charge, and may be rarer in a real film.", "In cell 3 the guest leaves the film damaged, so a lower way probably exists, which may be a collective one.", "At the lowest site in cell 4, the guest binds to or undoes a flaw of the cell's own (N with 2 bonds), which may hold some of the charge, and may be rarer in a real film."]}, "run_times": ["further relaxations at one charge, in r²SCAN at the searches' cutoff, in our DFT code, 4 runs (113 atoms): 362 to 588 s each on 8 vCPUs (AMD EPYC).", "a stretch of the search for hops, in r²SCAN at the searches' cutoff, in our DFT code, 17 runs (113 atoms): 368 to 7,542 s each on 8 vCPUs (AMD EPYC).", "searches for saddles and their ends with a learned potential, and not DFT, 8 runs (113 atoms): 159 to 329 s each on one shared H100.", "saddles from proposed paths, in r²SCAN at the searches' cutoff, in our DFT code, 4 runs (113 atoms): 459 to 728 s each on 8 vCPUs (AMD EPYC).", "bands that could complete a lower chain, in r²SCAN at the searches' cutoff, in our DFT code, 2 runs (113 atoms): 25 to 33 s each on one H100.", "single points in r²SCAN, with the search for lower states, in our DFT code, 16 runs (112 to 113 atoms): 29 to 266 s each on 8 vCPUs (AMD EPYC).", "single points in r²SCAN, then r²SCAN+rVV10, then PBEsol, with the search for lower states, in our DFT code, 9 runs (113 atoms): 57 to 91 s each on 8 vCPUs (AMD EPYC, Intel Xeon).", "single points in HSE06, then DD-PBE0, with the search for lower states, in our DFT code, 9 runs (113 atoms): 12 to 18 s each on one H200.", "relaxations of the film with the guest taken out, in r²SCAN at the searches' cutoff, in our DFT code, 4 runs (112 atoms): 92 to 282 s each on 4 vCPUs (AMD EPYC, Intel Xeon).", "single point with r²SCAN, then the RPA, in our DFT code, 2 runs (113 atoms): 27 to 29 s each on one H200."]}